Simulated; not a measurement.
{"formula": "Sr4InGa2", "space_group": "R-3m", "property": "optical response and colour of a metal", "method": {"name": "r²SCAN", "program": "dft", "known_error": "In our tests on 21 metals, its reflectance near 633 nm missed the measured one by 4 percentage points in the median, but by 19 to 28 in copper, TiN and AuAl₂, and in an earlier test by 38 in VN."}, "notes": ["The spectrum is that of independent particles, without local fields or spin–orbit coupling. The free electrons' damping isn't calculated, but taken as 0.1 eV. The transitions between bands are smeared by 0.1 eV, and their lifetimes, which would smooth peaks and dips, are left out.", "A reflectance is a flat surface's at normal incidence, and the colour is that of its mirror reflection in daylight. They and ε are means over polarisations. The film is free-standing and has that mean ε, and the sunlight is AM1.5G. The sphere is far smaller than the wavelength, and a value for a range is a mean over photon energy. The dip is the lowest clear local minimum from 390 to 750 nm, and its place is only rough.", "These are the figures of the magnetic order that is given, and can change much with that order. The plasma energy and colour can be far off if the moments are false.", "The lowest plasmon is taken as the first energy at which ε₁ rises through zero with an ε₂ under 2, or under 5 if that zero is sharp. The strongest peak of energy loss can lie far higher. Over 8 eV ε₁ often grazes zero, so the plasmon can be many eV wide, and another zero could have counted. Its energy hasn't been tested against measurement."], "caution": "The crystal's structure or ground state is in some doubt; see the notes after the results.", "structure": {"cell": {"a": 5.565, "c": 27.245}, "sites": [["Sr", "6c", 0, 0, 0.1262], ["Sr", "6c", 0, 0, 0.3777], ["In", "3a", 0, 0, 0], ["Ga", "6c", 0, 0, 0.2519]], "relaxed_in": "r²SCAN", "starting_structure": "a calculated one from the Alexandria database"}, "values": {"unscreened_plasma_energy_of_free_electrons_eV": 1.89, "polarisation_of_plasmon_and_onset": "none, as they are those of the mean ε", "lowest_plasmon_eV": 10.19, "interband_onset_eV": null, "reflectance_percent": {"450 nm": 61, "550 nm": 60, "633 nm": 57, "650 nm": 57}, "permittivity_at_633_nm": {"ε1": -5.1, "ε2": 16}, "dip_in_reflectance": {"wavelength_nm": 650, "reflectance_percent": 57}, "interband_ε2": {"0.5 eV": 40, "0.75 eV": 37, "1 eV": 31, "1.25 eV": 33, "1.5 eV": 25, "2 eV": 16, "3 eV": 4.9, "5 eV": 4.3}, "plasmonic_quality_−ε1/ε2_at_633_nm": 0.33, "colour_CIELAB": {"L*": 82, "a*": 0, "b*": -1, "C*": 1}, "sunlight_absorbed_by_an_opaque_piece_percent": 40, "daylight_through_a_10_nm_film_percent": 32, "width_of_hyperbolic_range_eV": 0.0, "absorption_of_a_small_sphere_in_water_um2_per_um3": {"400 to 700 nm": 31, "700 to 1350 nm": 5.4}, "mean_interband_ε2_from_800_to_2500_nm": 33}, "ground_state": {"method": "r²SCAN", "program": "dft", "energy_above_hull_meV_per_atom": 107, "magnetic_order": "ferrimagnetic"}, "notes_on_the_results": {"notes": ["The mean ε₁ first rises through zero at 0.48 eV, but with an ε₂ of 44 that is too damped to count as a plasmon. The lowest zero that is sharp, or has little loss, is the plasmon at 10.19 eV.", "The mean ε₂ of the transitions between bands is already over 1 at 0.3 eV, the lowest energy that is looked at, so no onset is given. A clear window, in which it stays under 1 just above the plasmon, is looked for only where the plasmon lies under 5 eV.", "At 633 nm, depending on the polarisation, it reflects 56% across c and 60% along c, a contrast of 4 points.", "The absorption of a small sphere of it in water has no strong, clear peak between 0.5 and 5 eV, but rises to 92 μm² per μm³ by 5 eV. The sphere's plasmon needs ε₁ near −3.5 and a small ε₂.", "From 0.3 eV, the lowest energy that is looked at, to 0.53 eV, ε₁ is negative for one polarisation and positive for another, and that is the widest of several such stretches. But to count as hyperbolic it has to be larger in size than ε₂ in both, and no such range is 0.05 eV wide. Within that stretch it comes nearest at 0.44 eV, where ε is −8.5 + 54i across c and 8.6 + 45i along c.", "The remaining notes are on the crystal's structure and ground state.", "DFT often gives a metal weak moments that the real one lacks, so this one's may not be real."]}, "run_times": {"this_property": ["r²SCAN single point with independent-particle optics (7 atoms, 392 k-points, 125 bands, k·p interpolation between the k-points, spin-polarised): 3.0 min on 4 vCPUs (Intel Xeon)."]}}